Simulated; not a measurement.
{"formula": "Ca4Al6O12(SO4)", "space_group": "I-43m", "property": "spin–orbit splittings at the band edges", "method": {"name": "r²SCAN with spin–orbit coupling", "program": "dft", "known_error": "In our tests on 11 semiconductors with no atom heavier than tellurium, r²SCAN's split-off energies were typically 5% under the measured ones (in Carrier and Wei, arXiv:cond-mat/0403409), while its gaps are usually too narrow, and its spin splittings have had only one test against measurement (Sakano et al., arXiv:1205.3005)."}, "notes": ["The bands, and so the gap, were made self-consistent with spin–orbit coupling, with no atom moved.", "The remaining notes are on the crystal's structure and ground state.", "The gap in r²SCAN is typically 20 to 30% too narrow, by our tests."], "values": {"r²SCAN_gap_without_the_coupling_eV": 4.75, "r²SCAN_gap_with_the_coupling_eV": 4.75, "valence_top_at": "Γ", "conduction_bottom_at": "Γ", "valence_spin_splitting_meV": 0, "valence_spin_splitting_coefficient_α_eV_Å": "under 0.05", "conduction_spin_splitting_meV": 0, "conduction_spin_splitting_coefficient_α_eV_Å": "under 0.05"}, "structure": {"cell": {"a": 9.328}, "sites": [["Ca", "8c", 0.2644, 0.2644, 0.2644], ["Al", "12d", 0.25, 0.5, 0], ["S", "2a", 0, 0, 0], ["O", "8c", 0.4082, 0.4082, 0.4082], ["O", "24g", 0.157, 0.157, 0.4627]], "relaxed_in": "r²SCAN", "starting_structure": "a calculated one from the Materials Project"}, "ground_state": {"method": "r²SCAN", "program": "dft", "energy_above_hull_meV_per_atom": 53, "magnetic_order": "none"}, "notes_on_the_results": {"notes": ["Without the coupling, neither edge is a threefold level that lies clear of the other bands, so no split-off energy is given.", "Spins at the valence edge: the band's two branches lie within 1 meV of each other. Near Γ they have no splitting that is linear in k, or one with a coefficient under 0.05 eV Å.", "Spins at the conduction edge: the band's two branches lie within 1 meV of each other. Near Γ they have no splitting that is linear in k, or one with a coefficient under 0.05 eV Å.", "The remaining notes are on the crystal's structure and ground state.", "Another structure of this formula, one from the Materials Project in space group Aem2, lies 43 meV per atom below the crystal."]}, "run_times": {"this_property": ["r²SCAN+SOC single point with band energies (27 atoms, 3×3×3 k-mesh, with a search for the band edges over many further k-points): 1.7 min on 16 vCPUs (Intel Xeon)."]}}